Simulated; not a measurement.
{"formula": "SrAg2F4", "space_group": "C2/m", "property": "effective masses", "method": {"name": "r²SCAN without spin–orbit coupling or phonons, as the bare bands' conductivity masses, averaged over each edge's carriers at 300 K", "program": "The DFT code and BoltzTraP2 26.3.1"}, "notes": ["A carrier's mass is the harmonic mean over directions.", "The distance to the next band is the least at one k-point, among the states within 0.1 eV of the edge.", "Values are capped at 50 mₑ. A heavier mass is only rough, and the interpolation's noise can make it far too light.", "Coordinates of k are in the reciprocal axes of the conventional cell.", "The remaining notes are on the crystal's structure and ground state.", "r²SCAN puts Cu's and Ag's filled d levels too high, so such a compound's gap is typically 1 to 2 eV too narrow, and can close."], "caution": "Some of these results are doubtful; see the notes after them.", "structure": {"cell": {"a": 10.454, "b": 3.83, "c": 6.611, "beta": 107.09}, "sites": [["Ag", "4i", 0.362, 0, 0.4155], ["Sr", "2a", 0, 0, 0], ["F", "4i", 0.1254, 0, 0.3717], ["F", "4i", 0.3874, 0, 0.0918]], "relaxed_in": "r²SCAN", "starting_structure": "a calculated one from the Alexandria database"}, "values": {"electron_mass_mₑ": 0.65, "electron_masses_by_direction_mₑ": {"along b": 0.58, "at 2° from c": 0.62, "at 2° from the normal to the bc plane": 0.79}, "electron_density_of_states_mass_mₑ": 0.65, "effective_density_of_conduction_states_at_300_K_per_cm3": 1.3e+19, "conduction_bottom_at": "Γ", "distance_to_the_next_conduction_band_eV": 4.02, "hole_mass_mₑ": 20, "hole_masses_by_direction_mₑ": {"along b": 8.7, "along a": 35, "normal to the ab plane": "over 50"}, "hole_density_of_states_mass_mₑ": 19, "effective_density_of_valence_states_at_300_K_per_cm3": 2.2e+21, "valence_top_at": "near k = (0, 0.51, 0)", "distance_to_the_next_valence_band_eV": 0.38}, "ground_state": {"method": "r²SCAN", "program": "dft", "energy_above_hull_meV_per_atom": 126, "magnetic_order": "none"}, "notes_on_the_results": {"notes": ["Holes, whose edge lies at a point near k = (0, 0.51, 0): 8.73 mₑ along b, 35.4 along a and 190 normal to the ab plane, with a harmonic mean of 20.3. Their density-of-states mass, with all bands and valleys, is 19.5 mₑ. At the edge's own wavevector, the next band lies 0.78 eV lower. Among the states within 0.1 eV of the edge, that vertical distance falls to about 0.38 eV.", "The gap of these bands, 1.71 eV, is well under HSE06's with spin–orbit coupling, 3.05, so their edges may be other states than the real ones, or have other shapes.", "The remaining notes are on the crystal's structure and ground state.", "Started from a learned potential's guess instead, DFT relaxes the crystal into another form, with space group P-3m1 and 15.88 Å³ per atom, which is 49 meV per atom lower, and which the energy above the hull doesn't count."], "on_the_method": {"known_error": "We have no test on bands as narrow as its holes', whose masses depend strongly on the functional, and whose real carriers often hop as small polarons."}}, "run_times": {"this_property": ["r²SCAN single point with band energies, 3 runs (7 atoms, 72 k-points): from 4 s (bands at 111 k-points) to 15 s (bands at 134 k-points) on 4 vCPUs (AMD EPYC), summing to 25 s.", "r²SCAN single point with band energies, 2 runs (7 atoms, 72 k-points, bands at 320 k-points): 5 to 7 s each on 16 vCPUs (AMD EPYC).", "BoltzTraP2, band interpolation and Boltzmann transport (7 atoms, 4 bands, 317 irreducible k-points): 10 s on 4 vCPUs (AMD EPYC).", "Together these used 5.5 vCPU-minutes."]}}